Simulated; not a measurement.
{"formula": "HgCdO2", "space_group": "C2/m", "property": "point defect", "of": {"defect": "interstitial Hg"}, "method": {"name": "r²SCAN supercell at one k-point, searched from several starting structures in PBEsol, relaxed in VASP, given its energies by single points in our DFT code, corrected for its size, and set against HSE06's band edges, with VASP's changes of energy in a larger supercell of 128 atoms", "program": "VASP 6.6.1 for the supercells' structures, with our DFT code for their energies, our DFT code for the band edges and the permittivity, and pydefect 0.10.1 for the correction", "known_error": "This sort of defect wasn't checked systematically, but donors' levels deeper than 0.1 eV were 0.4 eV from measured ones on average, and anion vacancies' 0.6 eV; formation energies were 0.5 eV off for Schottky and Frenkel pairs, nearly all in halides, and a like calculation of neutral oxygen vacancies was 0.8 eV off; those tests had no larger supercell. All those tests but the oxygen vacancies' had VASP's energies for the supercells, and not our DFT code's. The cells weren't relaxed again in our DFT code, which would usually change the energies only slightly. A capture's relaxation and emission peak are more sensitive to that."}, "notes": ["Charges from +2 to 0 were calculated, in a supercell of 64 atoms whose images lie 10.5 Å apart. There, at one mean-value k-point, away from Γ, VASP relaxed nine defect structures with PBEsol, and then, with r²SCAN, the best at each charge that the defect held. A relaxation stops, often at its first step in the second functional, once it is predicted to gain under 4 meV more in the first or 8 meV in the second, and that gain is counted. One that runs out of steps may have up to 50 meV left. The size correction (after Kumagai and Oba) uses a static permittivity of 7.7 to 10.9 by axis.", "Each charge's spin was chosen at a k-point that splits degenerate levels, and in PBEsol unless another came close there, so a higher one may be the true one. Only its likeliest places were calculated, so a lower one may have been missed. Only the nearest neighbours are listed, so longer bonds may be left out.", "The remaining notes are on the crystal's structure and ground state.", "The gap of an oxide of Zn, Cd, In or tetravalent Sn in r²SCAN is often half the real one."], "caution": "Some of these results are doubtful; see the notes after them.", "values": {"host_band_gap_eV": 1.93, "stable_charges": [2, 0], "further_charges_may_be_stable": true, "transition_levels": [{"charges": "+2/0", "above_valence_band_eV": 1.33, "below_conduction_band_eV": 0.6}], "formation_energy_with_fermi_level_at_valence_band_top_eV": {"+2": 0.31, "+1": 1.67, "0": 2.98}, "formation_energy_with_fermi_level_in_mid_gap_eV": 2.24, "growth_for_these_energies": {"chemical_potentials_from_elements_at_0_K_eV": {"Hg": 0.0}, "in_equilibrium_with": ["elemental Hg", "solid CdO from the Materials Project"]}, "capture_of_a_carrier": {"charge_before": 0, "captures": "hole", "zero_phonon_line_eV": 1.3, "relaxation_energy_eV": 0.25, "mean_phonon_energy_meV": 35, "huang_rhys_factor": null, "classical_barrier_to_nonradiative_capture_eV": null, "emission_peak_if_radiative_eV": 1.05, "emission_width_at_300_K_eV": 0.29}}, "structure": {"cell": {"a": 6.036, "b": 3.473, "c": 6.241, "beta": 99.71}, "sites": [["Hg", "2a", 0, 0, 0], ["Cd", "2d", 0, 0.5, 0.5], ["O", "4i", 0.1336, 0, 0.3123]], "relaxed_in": "r²SCAN", "starting_structure": "a calculated one from the Materials Project"}, "ground_state": {"method": "r²SCAN", "program": "our DFT code", "energy_above_hull_meV_per_atom": 0, "magnetic_order": "none"}, "notes_on_the_results": {"notes": ["The perfect crystal gains by a distortion that a defect or a carrier set off in another calculation, so it is probably unstable at 0 K, and these numbers are for the undistorted form.", "Aligned by the mean electrostatic potential, HSE06's valence-band top lies 0.70 eV below r²SCAN's, and its conduction-band bottom 0.30 eV above r²SCAN's, whose gap is 0.93 eV with the supercell's settings. These values leave out spin–orbit coupling, which widens the ground state's gap by 0.04 eV. Unless it is said below, a deep level stays put while those edges move, so its depth changes by that edge's shift.", "The formation energies and levels are from single points in our DFT code with r²SCAN, at the same k-point, on the structures that VASP relaxed: the perfect cell's and the defect's at charges of +2, +1 and 0. The elements' energies are our DFT code's too, as the chemical potentials are. The structures, the spins, the orbitals that decide which states count, the changes in the larger supercell and the relaxation that follows a capture are VASP's. So are r²SCAN's own gap and band edges above.", "With r²SCAN, VASP also relaxed the states that are stable or nearly so in a larger supercell, of 128 atoms whose images lie 13.9 Å apart, and corrected them likewise. That changed their energies by +0.11 eV at +2, +0.05 eV at +1 and +0.09 eV at 0. The results include those changes, while the structures, the relaxation that follows a capture and any other state's energy are the first cell's. Counting from the valence-band top, the first cell alone gave (+2/0) at 1.35 eV. A still larger cell might move the formation energy by up to as much again, either way.", "The level (+2/0) takes more than one electron at once, but there the charge +1 lies 0.03 eV higher, so near that a negative U isn't shown.", "At a charge of +2, it has 2 O at 2.07 Å, and one Cd atom has moved 0.9 Å away from it. At a charge of 0, it has 3 O at 2.47 to 2.55 Å and 3 Hg at 2.68 to 2.80 Å, and one Hg atom has moved 1.0 Å away from it.", "By these energies the crystal can't form from O₂ at 1000 K and 1 bar (−1.10 eV for O), so the growth that needs the least of that gas is taken, whether or not it is the best.", "At a charge of 0 the defect can capture a hole from the valence-band top, which frees 1.30 eV. The atoms then move, and give 0.25 eV to phonons, so the emission peaks at 1.05 eV. Of that relaxation, 0.13 eV is the correction for the cell's size, mostly for the ions' polarisation beyond it. The motion and its forces are only those within the cell. By the forces that set off that motion, the phonons' mean energy is 35 meV. That makes the band 0.22 eV wide at half its height in the cold, and 0.29 eV at 300 K. The classical barrier to capture and the Huang–Rhys factor are too sensitive to the small forces that were left on the initial structure to be given. Any error in HSE06's gap passes into these energies. This capture is at the level (+1/0), 1.30 eV above the valence-band top and 0.63 eV below the conduction-band bottom. That isn't among the levels above, since the state at a charge of +1 misses being stable by 0.03 eV where it comes nearest. In that state, with one unpaired electron and 59% of the atoms' spin on three O and one Hg, it has 3 O at 2.32 to 2.38 Å and 1 Hg at 2.70 Å, and one Hg atom has moved 1.0 Å away from it. Stiff modes rule the phonons' mean energy, and far softer ones may rule the atoms' motion, so a Huang–Rhys factor made from that energy couldn't be trusted. In our tests in GaN, this method's emission peaks were 0.15 to 0.9 eV too low.", "No run was made at a negative charge, since the search stops where PBEsol shows no level of the defect's own for more electrons, so such a state isn't ruled out."]}, "run_times": {"this_property": ["Our DFT code, r²SCAN single point, 5 runs: from 7 s (4 atoms, 147 k-points) to 91 s (65 atoms, 1 k-point, spin-polarised, charged cell) on 4 vCPUs, summing to 4.4 min.", "Our DFT code, HSE06 single point (4 atoms, 256 k-points): 23 s on 16 vCPUs (AMD EPYC).", "Our DFT code, r²SCAN single point with band energies (4 atoms, 288 k-points, bands at 4 k-points): 6 s on 4 vCPUs (AMD EPYC).", "Our DFT code, r²SCAN DFPT Γ-point phonons, permittivity and Born charges with their ground state (4 atoms, 324 k-points, further k-points of its own for the field's response): 33 s on 16 vCPUs (Intel Xeon).", "pydefect, finite-size charge corrections, 14 runs: 2 to 4 s each on 4 vCPUs (AMD EPYC), summing to 39 s.", "Its runs, timed or not, include those on the perfect crystal, and any on an element, but not those behind its hull of competing phases."]}}